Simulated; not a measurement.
{"material": "ZrO2 with Te on 12.5% of the cation sites, stress-free", "series": ["ZrO2 with 4 X on cation sites, in a cell of 32 formula units, stress-free: the element X changes", "Fluorite oxides with 4 Te on cation sites, in a cell of 32 formula units, stress-free: the host changes", "ZrO2 with n Te on cation sites, in a cell of 32 formula units, stress-free: the number n changes"], "method": "Plane-wave PAW DFT in our DFT code, with static nuclei, in a neutral periodic cell of 32 formula units, Zr28Te4O64. Structures were searched with the learned potential PET-MAD, which also proposed the steps, and relaxed on r²SCAN+rVV10's forces at the k-point (¼, ¼, ¼). Values in r²SCAN, PBEsol and LDA are each relaxed again in that functional, on its own lattice, and HSE06's are single points on the r²SCAN+rVV10 structures. Energies, gaps and charges are taken on four k-points that include Γ, after a search for lower electronic states, which also tries spin in the main method, and in the others if the gap is narrow. A gap is between the last filled and the first empty level there, a defect's included. The smooth cutoff is centred at 570 eV, or 510 eV in HSE06. The cell's edges are free and its angles held, but for the monoclinic phase's own. The polar phase's long axis is a, its polar and spacer layers alternate along b, and its polar axis is c. Space groups are those of the pure oxides. Each phase was tested for a plateau by relaxing its atoms further, towards 0.001 eV/Å, and then its cell if they moved, and any fall of over 0.5 meV per formula unit was kept. The cations are in one fixed quasi-random arrangement. Coordinations are Hoppe's effective ones, with their weighted bond lengths. The search for the tetragonal phase leans against forms in which Hf and Zr lose their eighth bond, and of two searches for a sevenfold phase, one that keeps it whole is preferred to one that half collapses. Two cells' levels are lined up by the mean electrostatic potential at their O atoms. There is no vibrational, surface or interface energy.", "known_errors": ["The checks against measurements give mean differences, for r²SCAN+rVV10 unless another method is named. Our marks were set beforehand. A value's is in brackets, and changes between compositions or stresses have to be within 50% of their size, with 80% going the right way.", "The polar phase's lattice constants, against measured ones of HfO2 with Ce, Y or Zr and of ZrO2: 0.6% off on 16 values (mark 1%). This met our marks.", "The HSE06 gap, against a film of Hf0.5Zr0.5O2: 6% too high on 1 value (mark 10%). This met our marks.", "The tetragonal phase's energy over the monoclinic's at 0 K, against the heats of that change in hot HfO2 and ZrO2: 28% too high on 2 values (mark 30%); the change is 98% off. This missed our marks.", "Whether the dopants with which one lab found a high remanent polarisation (Y, La, Sr, Ba, Nd, Sm and Er) favour polar over monoclinic HfO2, at 6.25%, more than those with a low one (Al, Ga, In, Mg, Co and Ni): 42 of 42 pairs go the right way. This met our marks. The order within either group wasn't tested.", "Which way HfO2's phases move with more Y, Sr, Ba, Mg or Ce, against experiment: 5 of 6 go the right way. This met our marks. The wrong one is Mg's.", "Other dopants weren't checked, nor the effects of vacancies or strain.", "VASP's r²SCAN+rVV10 differs by 6% on 23 energies (of 36 meV per formula unit on average).", "In undoped crystals, on 33 energies (of 47 meV per formula unit on average), the differences from the RPA are 6% for r²SCAN+rVV10, 33% for r²SCAN, 13% for PBEsol, 35% for LDA and 50% for HSE06.", "A doped cell's stress-free phases are searched twice, the second time harder. So a lower form may remain.", "Another quasi-random arrangement of the dopants changed 84 energies between phases by 24% on average, and 28 meV per formula unit at most."], "energy_over_the_polar_phase_meV_per_formula_unit": {"monoclinic (P2₁/c)": {"r²SCAN+rVV10": -30.1, "r²SCAN": -48.6, "PBEsol": -51.1, "LDA": -38.1, "HSE06": -66.4, "methods_agree_on_the_sign": "yes"}, "antipolar orthorhombic (Pbca)": {"r²SCAN+rVV10": 13.1, "r²SCAN": 15.0, "PBEsol": 7.2, "LDA": 5.0, "HSE06": 15.7, "methods_agree_on_the_sign": "yes"}, "tetragonal (P4₂/nmc)": {"r²SCAN+rVV10": 63.9, "r²SCAN": 60.7, "PBEsol": 56.8, "LDA": 44.1, "HSE06": 61.1, "methods_agree_on_the_sign": "yes"}}, "lowest_of_these": {"r²SCAN+rVV10": "monoclinic", "r²SCAN": "monoclinic", "PBEsol": "monoclinic", "LDA": "monoclinic", "HSE06": "monoclinic"}, "r²SCAN+rVV10_over_the_polar_phase_in_two_other_quasi_random_arrangements_searched_once_meV_per_formula_unit": [{"monoclinic": -20.8, "antipolar": 12.1, "tetragonal": 59.5}, {"monoclinic": -37.1, "antipolar": 9.5, "tetragonal": 49.8}], "changes": {"from": "ZrO2, stress-free", "the monoclinic (P2₁/c) phase's energy over the polar phase's, in meV per formula unit": {"r²SCAN+rVV10": 4.1, "r²SCAN": 1.8, "PBEsol": 1.6, "LDA": 1.4, "HSE06": -3.7, "methods_agree_on_the_sign": "no"}, "the antipolar orthorhombic (Pbca) phase's energy over the polar phase's, in meV per formula unit": {"r²SCAN+rVV10": 26.9, "r²SCAN": 25.0, "PBEsol": 18.4, "LDA": 18.2, "HSE06": 23.1, "methods_agree_on_the_sign": "yes"}, "the tetragonal (P4₂/nmc) phase's energy over the polar phase's, in meV per formula unit": {"r²SCAN+rVV10": 37.1, "r²SCAN": 30.3, "PBEsol": 30.8, "LDA": 34.0, "HSE06": 29.4, "methods_agree_on_the_sign": "yes"}, "the polar phase's gap, in eV": {"r²SCAN+rVV10": -1.07, "r²SCAN": -1.03, "PBEsol": -0.9, "LDA": -0.96, "HSE06": -1.34, "methods_agree_on_the_sign": "yes"}, "the polar phase's last filled and first empty levels, in eV": {"HSE06": [1.36, 0.02]}}, "phases": {"polar orthorhombic (Pca2₁)": {"search": "PET-MAD relaxed 51 starts, of which 51 kept this phase, and r²SCAN+rVV10 refined 2.", "r²SCAN+rVV10": {"a_b_c_A": [5.326, 5.089, 5.094], "volume_per_cation_site_A3": 34.52, "by_element": {"Te": {"coordination": 4.5, "bond_A": 2.058, "bader_charge_e": 2.47}, "Zr": {"coordination": 6.7, "bond_A": 2.15, "bader_charge_e": 2.69}, "O": {"coordination": 3.3, "bond_A": 2.14, "bader_charge_e": -1.33}}, "mean_anion_shifts_from_fluorite_A": {"tetragonal_along_a": 0.365, "polar_along_c": 0.268, "antipolar_along_c": 0.313}, "rms_shift_from_the_pure_phase_A": 0.13}, "r²SCAN": {"a_b_c_A": [5.341, 5.103, 5.111]}, "PBEsol": {"a_b_c_A": [5.308, 5.081, 5.085]}, "LDA": {"a_b_c_A": [5.263, 5.046, 5.045]}, "gap_eV": {"r²SCAN+rVV10": 3.33, "r²SCAN": 3.37, "PBEsol": 2.97, "LDA": 2.94, "HSE06": 4.18}}, "monoclinic (P2₁/c)": {"search": "PET-MAD relaxed 51 starts, of which 51 kept this phase, and r²SCAN+rVV10 refined 2.", "r²SCAN+rVV10": {"a_b_c_A": [5.377, 5.178, 5.222], "angles_deg": [90.0, 90.0, 99.0], "volume_per_cation_site_A3": 35.9, "by_element": {"Te": {"coordination": 4.2, "bond_A": 2.036, "bader_charge_e": 2.49}, "Zr": {"coordination": 6.7, "bond_A": 2.147, "bader_charge_e": 2.68}, "O": {"coordination": 3.3, "bond_A": 2.14, "bader_charge_e": -1.33}}}, "r²SCAN": {"a_b_c_A": [5.398, 5.196, 5.226], "angles_deg": [90.0, 90.0, 99.1]}, "PBEsol": {"a_b_c_A": [5.363, 5.17, 5.211], "angles_deg": [90.0, 90.0, 99.4]}, "LDA": {"a_b_c_A": [5.318, 5.131, 5.176], "angles_deg": [90.0, 90.0, 99.5]}, "gap_eV": {"r²SCAN+rVV10": 3.05, "r²SCAN": 3.12, "PBEsol": 2.75, "LDA": 2.7, "HSE06": 3.9}, "last_filled_and_first_empty_levels'_shifts_from_the_polar_phase_eV": {"HSE06": [0.11, -0.18]}}, "antipolar orthorhombic (Pbca)": {"search": "PET-MAD relaxed 51 starts, of which 51 kept this phase, and r²SCAN+rVV10 refined 2.", "r²SCAN+rVV10": {"a_b_c_A": [5.298, 5.077, 5.115], "volume_per_cation_site_A3": 34.4, "by_element": {"Te": {"coordination": 4.6, "bond_A": 2.074, "bader_charge_e": 2.48}, "Zr": {"coordination": 6.8, "bond_A": 2.154, "bader_charge_e": 2.69}, "O": {"coordination": 3.3, "bond_A": 2.146, "bader_charge_e": -1.33}}}, "r²SCAN": {"a_b_c_A": [5.309, 5.094, 5.13]}, "PBEsol": {"a_b_c_A": [5.281, 5.061, 5.105]}, "LDA": {"a_b_c_A": [5.242, 5.024, 5.064]}, "gap_eV": {"r²SCAN+rVV10": 3.11, "r²SCAN": 3.15, "PBEsol": 2.76, "LDA": 2.72, "HSE06": 3.98}, "last_filled_and_first_empty_levels'_shifts_from_the_polar_phase_eV": {"HSE06": [0.05, -0.16]}}, "tetragonal (P4₂/nmc)": {"search": "PET-MAD relaxed 51 starts, of which 51 kept this phase, and r²SCAN+rVV10 refined 8.", "r²SCAN+rVV10": {"a_b_c_A": [5.258, 5.139, 5.129], "volume_per_cation_site_A3": 34.65, "by_element": {"Te": {"coordination": 4.1, "bond_A": 2.031, "bader_charge_e": 2.47}, "Zr": {"coordination": 6.4, "bond_A": 2.147, "bader_charge_e": 2.69}, "O": {"coordination": 3.1, "bond_A": 2.136, "bader_charge_e": -1.33}}, "rms_shift_from_the_pure_phase_A": 0.2, "share_of_Hf_and_Zr_with_eight_bonds_of_those_that_vacancies_allow": 0.79}, "r²SCAN": {"a_b_c_A": [5.296, 5.157, 5.147]}, "PBEsol": {"a_b_c_A": [5.224, 5.119, 5.113]}, "LDA": {"a_b_c_A": [5.15, 5.09, 5.072]}, "gap_eV": {"r²SCAN+rVV10": 3.48, "r²SCAN": 3.54, "PBEsol": 3.11, "LDA": 3.08, "HSE06": 4.34}, "last_filled_and_first_empty_levels'_shifts_from_the_polar_phase_eV": {"HSE06": [-0.16, -0.01]}}, "non-polar orthorhombic (Pbcn)": {"search": "PET-MAD relaxed 67 starts, of which 29 kept this phase, and r²SCAN+rVV10 refined 4.", "not_found": "In r²SCAN+rVV10 it relaxed to a structure nearer to the polar phase. It ended 0.12 Å rms from the pure polar phase, with 0 atoms over 0.7 Å from its sites, and 4% of the way to the Pbcn phase. That end lies at +7.8 meV per formula unit from the polar phase."}}, "r²SCAN+rVV10_structure_of_the_polar_phase": {"cell_A": [[10.653, 0.0, 0.0], [0.0, 10.178, 0.0], [0.0, 0.0, 10.189]], "fractional_positions": {"Te": "0.0224 0.9914 0.0094; 0.2280 0.4927 0.2555; 0.5168 0.4969 0.5133; 0.4750 0.7612 0.7528", "Zr": "0.0164 0.0081 0.4966; 0.9808 0.2382 0.2480; 0.9833 0.2420 0.7512; 0.0153 0.5149 0.9976; 0.0104 0.5091 0.5008; 0.9796 0.7359 0.2485; 0.9879 0.7433 0.7460; 0.2407 0.0135 0.2503; 0.2316 0.0171 0.7502; 0.2657 0.2443 0.9964; 0.2656 0.2361 0.5028; 0.2321 0.5070 0.7464; 0.2643 0.7351 0.0040; 0.2633 0.7365 0.4930; 0.5183 0.0143 0.0028; 0.5172 0.0098 0.4979; 0.4914 0.2440 0.2509; 0.4808 0.2361 0.7520; 0.5173 0.5141 0.9917; 0.4873 0.7415 0.2503; 0.7349 0.0083 0.2494; 0.7363 0.0126 0.7501; 0.7647 0.2461 0.9997; 0.7685 0.2404 0.4989; 0.7322 0.5123 0.2483; 0.7424 0.5125 0.7502; 0.7625 0.7422 0.9990; 0.7669 0.7424 0.4960", "O": "0.1385 0.1457 0.1248; 0.1168 0.1444 0.3733; 0.1331 0.1405 0.6195; 0.1329 0.1648 0.8625; 0.0623 0.4119 0.1843; 0.1881 0.4099 0.4250; 0.0683 0.4078 0.6758; 0.1867 0.4187 0.9432; 0.1162 0.6667 0.1133; 0.1098 0.6400 0.3742; 0.1308 0.6470 0.6217; 0.1164 0.6422 0.8680; 0.0628 0.9157 0.1805; 0.1832 0.9080 0.4244; 0.0680 0.9131 0.6822; 0.1843 0.9124 0.9343; 0.3893 0.1135 0.1253; 0.3682 0.1061 0.3766; 0.3809 0.1017 0.6255; 0.3686 0.1039 0.8766; 0.3137 0.3295 0.1994; 0.4375 0.3299 0.4472; 0.3118 0.3299 0.6870; 0.4323 0.3424 0.9303; 0.3982 0.6247 0.1090; 0.3577 0.6216 0.3593; 0.3610 0.5793 0.6087; 0.3639 0.6084 0.8683; 0.3179 0.8506 0.1714; 0.4346 0.8422 0.4355; 0.3128 0.8373 0.6842; 0.4344 0.8452 0.9189; 0.6343 0.1466 0.1257; 0.6173 0.1436 0.3739; 0.6337 0.1482 0.6257; 0.6110 0.1460 0.8780; 0.5626 0.4127 0.1781; 0.6837 0.4052 0.4254; 0.5613 0.4105 0.6793; 0.6825 0.4104 0.9242; 0.6367 0.6409 0.1183; 0.6349 0.6672 0.3596; 0.6539 0.6274 0.6135; 0.6218 0.6482 0.8724; 0.5675 0.9124 0.1803; 0.6865 0.9181 0.4397; 0.5604 0.9235 0.6912; 0.6874 0.9150 0.9340; 0.8774 0.1061 0.1268; 0.8679 0.1057 0.3741; 0.8861 0.1072 0.6224; 0.8526 0.1252 0.8646; 0.8169 0.3418 0.1796; 0.9361 0.3386 0.4279; 0.8188 0.3470 0.6715; 0.9342 0.3469 0.9278; 0.8793 0.6035 0.1250; 0.8684 0.6022 0.3750; 0.8913 0.6110 0.6249; 0.8685 0.6105 0.8737; 0.8160 0.8397 0.1824; 0.9352 0.8401 0.4297; 0.8161 0.8424 0.6866; 0.9398 0.8313 0.9422"}}, "notes_on_the_results": {"doubts": ["Of the Hf and Zr that could have eight bonds in the tetragonal cell, fewer keep them in r²SCAN (54%) than in r²SCAN+rVV10 (79%). So that cell has distorted there, and part of the difference between the functionals is one of structure."]}, "run_times": ["one phase's search with PET-MAD, and its r²SCAN+rVV10 relaxations in our DFT code, 20 runs (96 atoms): 127 to 1,229 s each on 8 vCPUs (AMD EPYC, Intel Xeon).", "tighter r²SCAN+rVV10 relaxations of the phases in our DFT code, 12 runs (96 atoms): 75 to 242 s each on 8 vCPUs (AMD EPYC, AMD EPYC 9755, Intel Xeon).", "r²SCAN+rVV10 single points in our DFT code, with a search for lower electronic states and Bader charges (96 atoms): 1,272 s on 8 vCPUs (AMD EPYC).", "the phases, bands and saddle relaxed again in r²SCAN, in our DFT code, with steps from PET-MAD (96 atoms): 4,668 s on 8 vCPUs (Intel Xeon).", "tighter r²SCAN relaxations of the phases in our DFT code (96 atoms): 295 s on 8 vCPUs (Intel Xeon).", "r²SCAN single points in our DFT code, with a search for lower electronic states (96 atoms): 982 s on 8 vCPUs (Intel Xeon).", "the phases, bands and saddle relaxed again in PBEsol, in our DFT code, with steps from PET-MAD (96 atoms): 3,383 s on 8 vCPUs (Intel Xeon).", "tighter PBEsol relaxations of the phases in our DFT code (96 atoms): 138 s on 8 vCPUs (AMD EPYC).", "PBEsol single points in our DFT code, with a search for lower electronic states (96 atoms): 295 s on 8 vCPUs (Intel Xeon).", "the phases, bands and saddle relaxed again in LDA, in our DFT code, with steps from PET-MAD (96 atoms): 2,626 s on 8 vCPUs (Intel Xeon).", "tighter LDA relaxations of the phases in our DFT code (96 atoms): 231 s on 8 vCPUs (AMD EPYC).", "LDA single points in our DFT code, with a search for lower electronic states (96 atoms): 157 s on 8 vCPUs (Intel Xeon).", "HSE06 single points in our DFT code, with a search for lower electronic states (96 atoms): 1,868 s on 16 vCPUs (AMD EPYC).", "r²SCAN+rVV10 single points in our DFT code, with a search for lower electronic states, 2 runs (96 atoms): 229 to 300 s each on 8 vCPUs (AMD EPYC, Intel Xeon)."]}